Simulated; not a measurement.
{"formula": "NbRh3Al2", "space_group": "P4/mmm", "property": "optical response and colour of a metal", "method": {"name": "r²SCAN", "program": "dft", "known_error": "In our tests on 21 metals, its reflectance near 633 nm missed the measured one by 4 percentage points in the median, but by 19 to 28 in copper, TiN and AuAl₂, and in an earlier test by 38 in VN."}, "notes": ["The spectrum is that of independent particles, without local fields or spin–orbit coupling. The free electrons' damping isn't calculated, but taken as 0.1 eV. The transitions between bands are smeared by 0.1 eV, and their lifetimes, which would smooth peaks and dips, are left out.", "A reflectance is a flat surface's at normal incidence, and the colour is that of its mirror reflection in daylight. They and ε are means over polarisations. The film is free-standing and has that mean ε, and the sunlight is AM1.5G. The sphere is far smaller than the wavelength, and a value for a range is a mean over photon energy. The dip is the lowest clear local minimum from 390 to 750 nm, and its place is only rough.", "The lowest plasmon is taken as the first energy at which ε₁ rises through zero with an ε₂ under 2, or under 5 if that zero is sharp. The strongest peak of energy loss can lie far higher. Over 8 eV ε₁ often grazes zero, so the plasmon can be many eV wide, and another zero could have counted. Its energy hasn't been tested against measurement."], "structure": {"cell": {"a": 2.902, "c": 9.98}, "sites": [["Nb", "1a", 0, 0, 0], ["Rh", "1d", 0.5, 0.5, 0.5], ["Rh", "2h", 0.5, 0.5, 0.1929], ["Al", "2g", 0, 0, 0.344]], "relaxed_in": "r²SCAN", "starting_structure": "a calculated one from the Open Quantum Materials Database"}, "values": {"unscreened_plasma_energy_of_free_electrons_eV": 5.45, "least_unscreened_plasma_energy_over_polarisations_eV": 5.28, "polarisation_of_plasmon_and_onset": "none, as they are those of the mean ε", "lowest_plasmon_eV": 20.96, "interband_onset_eV": null, "reflectance_percent": {"450 nm": 49, "550 nm": 57, "633 nm": 53, "650 nm": 53}, "permittivity_at_633_nm": {"ε1": 3.4, "ε2": 22}, "dip_in_reflectance": {"wavelength_nm": 650, "reflectance_percent": 53}, "interband_ε2": {"0.5 eV": 22, "0.75 eV": 21, "1 eV": 22, "1.25 eV": 25, "1.5 eV": 25, "2 eV": 22, "3 eV": 16, "5 eV": 8.7}, "colour_CIELAB": {"L*": 79, "a*": -4, "b*": 5, "C*": 7}, "sunlight_absorbed_by_an_opaque_piece_percent": 42, "daylight_through_a_10_nm_film_percent": 20, "width_of_hyperbolic_range_eV": 0.0, "absorption_of_a_small_sphere_in_water_um2_per_um3": {"400 to 700 nm": 14, "700 to 1350 nm": 5.4}, "mean_interband_ε2_from_800_to_2500_nm": 23}, "ground_state": {"method": "r²SCAN", "program": "dft", "energy_above_hull_meV_per_atom": 0, "magnetic_order": "none"}, "notes_on_the_results": {"notes": ["The free electrons' plasma energy is 5.45 eV (5.5 across c and 5.3 along c). The mean ε₁ first rises through zero at 1.10 eV, but with an ε₂ of 25 that is too damped to count as a plasmon. The lowest zero that is sharp, or has little loss, is the plasmon at 20.96 eV.", "Up to 8 eV, the mean ε₂ of the transitions between bands has a local peak of 26 at 1.4 eV. It is already over 1 at 0.3 eV, the lowest energy that is looked at, so no onset is given. A clear window, in which it stays under 1 just above the plasmon, is looked for only where the plasmon lies under 5 eV.", "At 633 nm, by axis, ε is 6.4 + 21i across c and −2.7 + 23i along c. Depending on the polarisation, it reflects 51% across c and 58% along c, a contrast of 8 points by the unrounded values.", "The absorption of a small sphere of it in water has no strong, clear peak between 0.5 and 5 eV, but rises to 61 μm² per μm³ by 5 eV. The sphere's plasmon needs ε₁ near −3.5 and a small ε₂.", "From 1.29 eV to 2.30 eV, ε₁ is negative for one polarisation and positive for another, and that is the widest of several such stretches. But to count as hyperbolic it has to be larger in size than ε₂ in both, and no such range is 0.05 eV wide. Within that stretch it comes nearest at 1.56 eV, where ε is 6.0 + 24i across c and −4.9 + 30i along c."]}, "run_times": {"this_property": ["r²SCAN single point with independent-particle optics (6 atoms, 726 k-points, 363-point k-mesh for the optics, 83 bands, k·p interpolation between the k-points): 59 s on 4 vCPUs (AMD EPYC)."]}}